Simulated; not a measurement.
{"series": "The size of vanadium on a site of Ta in metals", "what_changes": "the host", "about": "These values are gathered from the members' own records, and the series may have further members that aren't given here. A pair of members is compared in the methods that have both. The methods disagree on it if two put it in opposite orders, each by more than any stated margin, and it's otherwise too close to tell if one is within that margin. Signs are counted likewise. A percentage is null where the mean size is within the margin. Agreement between methods doesn't show that they're right.", "quantities": [{"quantity": "the relaxation volume, in Å³", "methods_and_checks": ["Plane-wave PAW DFT, from supercells' stresses, with each method on its own lattice. On about 4×4×4 k-points the main method (PBEsol, or RPBE in Fe, Co and Ni) missed 63 measured volumes of solutes and vacancies in elemental metals by just over 25% of their mean size on average, with every clear sign right, which narrowly fails a mark that was set beforehand. It was worst in iron and for both vacancies that were checked, whose contractions came out about twice the measured ones. No compound was checked. The series' departures from straight lines depend on the k-mesh, and are unsure."], "members": [{"member": "WC-type TaN", "PBEsol": -3.8, "r²SCAN": -3.8, "RPBE": -3.8}, {"member": "rock-salt TaC", "PBEsol": -3.5, "r²SCAN": -2.6, "RPBE": -3.3}], "agreement": {"margin": 0.7, "all methods": {"on_each_member's_sign": {"agree": 2, "disagree": 0}, "on_each_pair's_order": {"agree": 0, "disagree": 0, "too_close_to_tell": 1}}, "r²SCAN against PBEsol": {"on_each_member's_sign": {"agree": 2, "disagree": 0}, "on_each_pair's_order": {"agree": 0, "disagree": 0, "too_close_to_tell": 1}, "mean_difference": 0.45, "mean_absolute_difference_as_percent_of_the_mean_size": 12.3, "mean_absolute_difference_in_changes_between_members_as_percent_of_their_mean_size": null}, "RPBE against PBEsol": {"on_each_member's_sign": {"agree": 2, "disagree": 0}, "on_each_pair's_order": {"agree": 0, "disagree": 0, "too_close_to_tell": 1}, "mean_difference": 0.1, "mean_absolute_difference_as_percent_of_the_mean_size": 2.7, "mean_absolute_difference_in_changes_between_members_as_percent_of_their_mean_size": null}}}]}